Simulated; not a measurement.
{"formula": "La6Ag5Au", "space_group": "Cmmm", "property": "electric field gradients and quadrupole couplings", "method": {"name": "r²SCAN", "program": "dft", "known_error": "These runs use's own PAW data, which differ from the ground state's."}, "notes": ["The gradients are for atoms at rest. Vzz is the tensor's principal value of largest size. A coupling is the size of eQVzz/h, for the isotope's tabulated quadrupole moment Q (Stone, IAEA, INDC(NDS)-0833, 2021). A site's number counts its element's sites in the structure's order.", "Spin–orbit coupling is left out, which can move the gradients at and beside Au. In our tests it moved some heavy elements' by next to nothing, and Bi's in Bi₂Se₃ by over half."], "caution": "Some of these results are doubtful; see the notes after them.", "values": {"sites": {"La1": {"Vzz_1e21_V_per_m2": 1.75, "asymmetry": 0.09, "isotope": "139La", "quadrupole_coupling_size_MHz": 8.74, "highest_NQR_line_MHz": 1.87}, "La2": {"Vzz_1e21_V_per_m2": null}, "Ag1": {"Vzz_1e21_V_per_m2": 1.79, "asymmetry": 0.81}, "Ag2": {"Vzz_1e21_V_per_m2": 0.59, "asymmetry": 0.07}, "Ag3": {"Vzz_1e21_V_per_m2": -0.42, "asymmetry": 0.04}, "Au": {"Vzz_1e21_V_per_m2": 1.47, "asymmetry": 0.27, "Vzz_axis": "along b", "isotope": "197Au", "quadrupole_coupling_size_MHz": 19.5, "highest_NQR_line_MHz": 9.85}}}, "structure": {"cell": {"a": 5.375, "b": 16.158, "c": 7.626}, "sites": [["La", "4k", 0, 0, 0.2562], ["La", "8n", 0, 0.3365, 0.2511], ["Ag", "2b", 0.5, 0, 0], ["Ag", "4i", 0, 0.1675, 0], ["Ag", "4j", 0, 0.1735, 0.5], ["Au", "2c", 0.5, 0, 0.5]], "relaxed_in": "r²SCAN", "starting_structure": "a calculated one from the Alexandria database"}, "ground_state": {"method": "r²SCAN", "program": "dft", "energy_above_hull_meV_per_atom": 15, "magnetic_order": "none"}, "notes_on_the_results": {"notes": ["In 10²¹ V/m², Vzz comes out as −0.77 (asymmetry 0.49) at La2. That isn't given as a value, since it changes much with the k-points.", "At Au, a coarser mesh of k-points changes the gradient by 11%.", "By Löwdin's projections in the DFT code, Au's d orbitals hold 9.57 electrons, and dxy + dx²−y² − (dxz + dyz)/2 − dz² is 0.00, with z along the axis of Vzz. These counts move charge from anions to cations, so they compare only between sites with like neighbours, and to about 0.03 electron. A positive imbalance makes Vzz more positive, but uneven p orbitals, which aren't counted, often outweigh it.", "The gradient at Au is less sure than the known error says. Those of linear gold(I) were 11 to 38% too small, and those of square-planar gold(III) up to 1.9 mm/s off, most of all where the measured one is near zero.", "At La1, Ag1, Ag2 and Ag3, a coarser mesh of k-points may change the gradient by up to a quarter, or by 0.04 × 10²¹ V/m² where it is small.", "Where the asymmetry is near 1, Vzz's sign and axis say little."]}, "run_times": {"this_property": ["r²SCAN single point with electric field gradients (12 atoms, 560 k-points): 2.2 min on 4 vCPUs (Intel Xeon).", "r²SCAN single point with electric field gradients on a coarser k-mesh as a check (12 atoms, 270 k-points): 48 s on 4 vCPUs (Intel Xeon).", "r²SCAN single point (12 atoms, 270 k-points): 22 s on 16 vCPUs (AMD EPYC).", "Together these used 18 vCPU-minutes."]}}